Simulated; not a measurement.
{"formula": "Ca2SiSe4", "space_group": "Pnma", "property": "band gap", "method": {"name": "HSE06, without phonons or spin–orbit coupling, but for the values that name the coupling", "program": "dft", "known_error": "In our tests on 150 semiconductors to which it gave 1 to 4 eV, HSE06 missed the measured gap by 0.3 eV on average, and was up to about 1 eV too narrow in ionic ones."}, "notes": ["HSE06's band edges were sought on its k-mesh, at points where the ground state's bands lie at or near their edges, and where its own levels pointed to a narrower gap. So a place that symmetry doesn't fix is usually taken from those bands, and is only rough.", "Coordinates of k are in the reciprocal axes of the conventional cell."], "caution": "The crystal's structure or ground state is in some doubt; see the notes after the results.", "structure": {"cell": {"a": 14.038, "b": 8.527, "c": 6.521}, "sites": [["Ca", "4a", 0, 0, 0], ["Ca", "4c", 0.2275, 0.25, 0.4767], ["Si", "4c", 0.4074, 0.25, 0.9005], ["Se", "4c", 0.0586, 0.25, 0.7297], ["Se", "4c", 0.4085, 0.25, 0.2464], ["Se", "8d", 0.1702, 0.5399, 0.2606]], "relaxed_in": "r²SCAN+rVV10", "starting_structure": "a calculated one from the Materials Project"}, "values": {"band_gap_eV": 3.46, "gap_type": "direct", "valence_top_at": "near k = (0, 0, 0.43)", "conduction_bottom_at": "near k = (0, 0, 0.43)", "least_direct_gap_eV": 3.46, "band_gap_with_spin_orbit_eV": 3.44}, "ground_state": {"method": "r²SCAN+rVV10", "program": "dft", "energy_above_hull_meV_per_atom": 8, "band_gap_eV": 2.85, "magnetic_order": "none"}, "notes_on_the_results": {"notes": ["The gap with spin–orbit coupling is HSE06's, less the 0.02 eV that the coupling takes from the gap in r²SCAN on this structure.", "The remaining notes are on the crystal's structure and ground state.", "Learned potentials relaxed some other structures of this formula and put them higher, and DFT didn't calculate them, so one may still be lower."]}, "run_times": {"this_property": ["HSE06 single point with band energies (28 atoms, 18 k-points, bands at 3 k-points): 63 s on 32 vCPUs (AMD EPYC).", "r²SCAN single point (28 atoms, 12 k-points): 21 s on 4 vCPUs (AMD EPYC).", "r²SCAN single point (28 atoms, 48 k-points): 18 s on 16 vCPUs (AMD EPYC).", "r²SCAN single point with band energies, 3 runs (28 atoms, 12 k-points): from 12 s (bands at 12 k-points) to 42 s (bands at 80 k-points) on 16 vCPUs (AMD EPYC), summing to 78 s.", "r²SCAN+SOC single point with band energies (28 atoms, 12 k-points, with a search for the band edges over many further k-points): 40 s on 16 vCPUs (AMD EPYC).", "Together these used 71 vCPU-minutes.", "Of these, the runs added for a study of the band edges with spin–orbit coupling (methods run: r²SCAN, r²SCAN+SOC) used 38 vCPU-minutes.", "A calculation may also rest on runs that weren't added for it."]}}